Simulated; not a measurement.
{"material": "MoO₃ on MoSi₂N₄", "family": "stacked monolayers of unlike semiconductors", "design": {"first": "MoSi2N4", "second": "MoO3"}, "what": "The band offsets of one monolayer on another. The barrier for an electron is the second sheet's conduction edge less the first's, and for a hole the first's valence edge less the second's. Where a sheet's two faces are of different elements, the one named last faces the other sheet. A polar sheet's free structure may be given either way up. No sheet's stability was tested. Structures are Cartesian, in Å.", "method": "The programs are VASP 6.6.1 (our patched build r9) and our DFT code, both without spin polarisation. Each free sheet is relaxed in r²SCAN+rVV10 in VASP, within its structure type, after a rough relaxation in PBEsol. Its band edges against the vacuum are from HSE06 in VASP, plus a shift by spin–orbit coupling. Its r²SCAN edges, which are given for comparison, are also VASP's, without the coupling. For MoSi₂N₄, the spin–orbit shift is from r²SCAN in VASP. For MoO₃, the spin–orbit shift is from r²SCAN in VASP. A slightly strained common cell gives the spacing, the binding and the dipole that joining makes, which is added to the offsets. The stack is relaxed in r²SCAN+rVV10 in VASP, with no dipole correction, and then in our DFT code, with a dipole correction, to forces of 0.03 eV/Å. Its binding and dipole are from single points in r²SCAN+rVV10 in our DFT code, with a dipole correction and without spin–orbit coupling. The common cell stands for a twisted or incommensurate stack, on which the spacing and binding depend. The sheets' mixing of states and screening of each other are left out, as are excitons, and an alloy is one ordered cell. The check against measurements used only VASP, with spin–orbit shifts from r²SCAN, so the steps in our DFT code are untested against measurement.", "check_against_measurements": {"summary": "No barrier for electrons was scored against a measurement in this family. Five between dichalcogenides of Mo, W or Pt were missed by 0.07 eV on average (Baranowski 2017, Li 2021, Catanzaro 2023, Zhao 2024, Zhang 2025). The one that was found for another sheet, from MoS₂ into BN, is converted from two measurements for holes that disagree (Xing 2020, Huberich 2026), and the calculation is 1.3 eV under their mean. The barrier for holes failed its check, mostly through doubtful measurements that it missed by up to 2.8 eV, as from WSe₂ into SnS₂ (Zribi 2019). It was 0.4 to 0.5 eV too small into BN from three dichalcogenides (Ulstrup 2019, Sushko 2020, Magorrian 2022), and 0.4 too large from MoSe₂ into PbI₂ (Xiao 2020). From WS₂ into GaS it is 0.97 eV, against 0.58 for stoichiometric GaS and 0.92 for a sulphur-poor film (Lu 2021). The least change below is a guess from those misses. No binding energy was checked.", "properties": {"barrier for electrons": {"bar": "unchecked", "least_change_taken_as_resolved": "0.6 eV"}}, "failed": {"barrier for holes": "an error in a change of 1.12 eV, against a bar of 0.35 and 1.07 for predicting no change, mostly through three doubtful measurements among nine"}}, "caution": "Some of these results are doubtful; see the notes after them.", "first": {"name": "MoSi2N4", "formula": "MoSi2N4", "structure_type": "seven planes, like MoSi₂N₄", "edges_against_the_facing_vacuum_eV": {"r2SCAN": {"valence": -5.444, "conduction": -3.516}, "HSE06": {"valence": -5.892, "conduction": -3.493}, "HSE06_with_spin_orbit_shift": {"valence": -5.893, "conduction": -3.497}}, "edges_in_this_cell's_zone": ["Γ", "K"], "gap_eV": 2.396, "least_direct_gap_eV": 2.538, "vacuum_rise_from_far_to_facing_side_eV": -0.0, "before_relaxing": {"symbols": ["N", "Si", "N", "Mo", "N", "Si", "N"], "cell": [[2.9484, 0.0, 0.0], [-1.4742, 2.553389, 0.0], [0.0, 0.0, 21.283563]], "positions": [[1.4742, 0.85113, 7.0], [0.0, 1.70226, 7.643982], [0.0, 1.70226, 9.463982], [0.0, 0.0, 10.641782], [0.0, 1.70226, 11.819581], [0.0, 1.70226, 13.639581], [1.4742, 0.85113, 14.283563]]}, "relaxed": {"symbols": ["N", "Si", "N", "Mo", "N", "Si", "N"], "cell": [[2.891217, 0.0, 0.0], [-1.445609, 2.503867, 0.0], [0.0, 0.0, 20.957404]], "positions": [[1.445609, 0.834622, 7.0], [0.0, 1.669245, 7.495911], [0.0, 1.669245, 9.231317], [0.0, -0.0, 10.478702], [0.0, 1.669245, 11.726088], [0.0, 1.669245, 13.461494], [1.445609, 0.834622, 13.957404]]}}, "second": {"name": "MoO3", "formula": "MoO3", "structure_type": "a double layer of distorted octahedra, as in α-MoO₃", "edges_against_the_facing_vacuum_eV": {"r2SCAN": {"valence": -8.872, "conduction": -6.752}, "HSE06": {"valence": -9.577, "conduction": -6.537}, "HSE06_with_spin_orbit_shift": {"valence": -9.576, "conduction": -6.539}}, "edges_in_this_cell's_zone": ["1.18 Å⁻¹ from Γ", "Γ"], "gap_eV": 3.037, "least_direct_gap_eV": 4.009, "vacuum_rise_from_far_to_facing_side_eV": 0.0, "before_relaxing": {"symbols": ["Mo", "O", "Mo", "O", "O", "O", "O", "O"], "cell": [[3.697, 0.0, 0.0], [0.0, 3.962, 0.0], [0.0, 0.0, 20.131664]], "positions": [[2.77275, 0.33677, 8.661814], [0.92425, 0.007528, 9.180178], [0.92425, 3.62523, 11.46985], [2.77275, 2.064598, 8.844766], [2.77275, 3.954472, 10.951486], [2.77275, 0.137878, 7.0], [0.92425, 1.897402, 11.286898], [0.92425, 3.824122, 13.131664]]}, "relaxed": {"symbols": ["Mo", "O", "Mo", "O", "O", "O", "O", "O"], "cell": [[3.667456, 0.0, 0.0], [0.0, 3.869042, 0.0], [0.0, 0.0, 20.28206]], "positions": [[2.750592, 0.274775, 8.664203], [0.916864, -0.008938, 9.208297], [0.916864, 3.594267, 11.617857], [2.750592, 2.016158, 8.907347], [2.750592, 3.877981, 11.073763], [2.750592, 0.137894, 7.0], [0.916864, 1.852884, 11.374713], [0.916864, 3.731148, 13.28206]]}}, "alignment": null, "barriers_from_first_into_second_eV": null, "stack": {"principal_strains": [[0.0128, -0.0219], [0.0235, -0.0124]], "spacing_A": 2.802, "rigid_binding_meV_per_A2": 15.31, "rise_of_second_sheet_by_the_dipole_eV": null, "before_relaxing": {"symbols": ["N", "Si", "N", "Mo", "N", "Si", "N", "N", "Si", "N", "Mo", "N", "Si", "N", "N", "Si", "N", "Mo", "N", "Si", "N", "N", "Si", "N", "Mo", "N", "Si", "N", "N", "Si", "N", "Mo", "N", "Si", "N", "N", "Si", "N", "Mo", "N", "Si", "N", "N", "Si", "N", "Mo", "N", "Si", "N", "N", "Si", "N", "Mo", "N", "Si", "N", "N", "Si", "N", "Mo", "N", "Si", "N", "N", "Si", "N", "Mo", "N", "Si", "N", "N", "Si", "N", "Mo", "N", "Si", "N", "N", "Si", "N", "Mo", "N", "Si", "N", "Mo", "O", "Mo", "O", "O", "O", "O", "O", "Mo", "O", "Mo", "O", "O", "O", "O", "O", "Mo", "O", "Mo", "O", "O", "O", "O", "O", "Mo", "O", "Mo", "O", "O", "O", "O", "O", "Mo", "O", "Mo", "O", "O", "O", "O", "O", "Mo", "O", "Mo", "O", "O", "O", "O", "O"], "cell": [[8.485359, 0.0, 0.0], [-2.883755, 10.141882, 0.0], [0.0, 0.0, 30.083464]], "positions": [[2.791585, 6.761255, 7.0], [4.21042, 5.916098, 7.495911], [4.21042, 5.916098, 9.231317], [4.201203, 7.606412, 10.478702], [4.21042, 5.916098, 11.726088], [4.21042, 5.916098, 13.461494], [2.791585, 6.761255, 13.957404], [4.219637, 4.225785, 7.0], [5.638472, 3.380627, 7.495911], [5.638472, 3.380627, 9.231317], [5.629255, 5.070941, 10.478702], [5.638472, 3.380627, 11.726088], [5.638472, 3.380627, 13.461494], [4.219637, 4.225785, 13.957404], [5.647689, 1.690314, 7.0], [7.066524, 0.845157, 7.495911], [7.066524, 0.845157, 9.231317], [7.057307, 2.535471, 10.478702], [7.066524, 0.845157, 11.726088], [7.066524, 0.845157, 13.461494], [5.647689, 1.690314, 13.957404], [-0.036868, 6.761255, 7.0], [1.381967, 5.916098, 7.495911], [1.381967, 5.916098, 9.231317], [1.37275, 7.606412, 10.478702], [1.381967, 5.916098, 11.726088], [1.381967, 5.916098, 13.461494], [-0.036868, 6.761255, 13.957404], [1.391184, 4.225785, 7.0], [2.810019, 3.380627, 7.495911], [2.810019, 3.380627, 9.231317], [2.800802, 5.070941, 10.478702], [2.810019, 3.380627, 11.726088], [2.810019, 3.380627, 13.461494], [1.391184, 4.225785, 13.957404], [2.819235, 1.690314, 7.0], [4.238071, 0.845157, 7.495911], [4.238071, 0.845157, 9.231317], [4.228854, 2.535471, 10.478702], [4.238071, 0.845157, 11.726088], [4.238071, 0.845157, 13.461494], [2.819235, 1.690314, 13.957404], [1.363533, 9.296726, 7.0], [2.782368, 8.451568, 7.495911], [2.782368, 8.451568, 9.231317], [5.656906, 0.0, 10.478702], [2.782368, 8.451568, 11.726088], [2.782368, 8.451568, 13.461494], [1.363533, 9.296726, 13.957404], [5.620038, 6.761255, 7.0], [-1.446486, 5.916098, 7.495911], [-1.446486, 5.916098, 9.231317], [-1.455703, 7.606412, 10.478702], [-1.446486, 5.916098, 11.726088], [-1.446486, 5.916098, 13.461494], [5.620038, 6.761255, 13.957404], [7.04809, 4.225785, 7.0], [-0.018434, 3.380627, 7.495911], [-0.018434, 3.380627, 9.231317], [-0.027651, 5.070941, 10.478702], [-0.018434, 3.380627, 11.726088], [-0.018434, 3.380627, 13.461494], [7.04809, 4.225785, 13.957404], [-0.009218, 1.690314, 7.0], [1.409618, 0.845157, 7.495911], [1.409618, 0.845157, 9.231317], [1.400401, 2.535471, 10.478702], [1.409618, 0.845157, 11.726088], [1.409618, 0.845157, 13.461494], [-0.009218, 1.690314, 13.957404], [-1.46492, 9.296726, 7.0], [-0.046085, 8.451568, 7.495911], [-0.046085, 8.451568, 9.231317], [2.828453, 0.0, 10.478702], [-0.046085, 8.451568, 11.726088], [-0.046085, 8.451568, 13.461494], [-1.46492, 9.296726, 13.957404], [4.191986, 9.296726, 7.0], [5.610821, 8.451568, 7.495911], [5.610821, 8.451568, 9.231317], [0.0, 0.0, 10.478702], [5.610821, 8.451568, 11.726088], [5.610821, 8.451568, 13.461494], [4.191986, 9.296726, 13.957404], [1.482538, 4.213294, 21.419261], [-0.308921, 4.810553, 20.875167], [1.429987, 7.958902, 18.465607], [2.322931, 5.734851, 21.176117], [3.221447, 7.361644, 19.009701], [1.41648, 4.093693, 23.083464], [0.589595, 6.437345, 18.708751], [1.496046, 8.078503, 16.801404], [3.34974, 7.593921, 21.419261], [1.55828, 8.19118, 20.875167], [6.180944, 1.197647, 18.465607], [4.190132, 9.115478, 21.176117], [7.972403, 0.600389, 19.009701], [3.283681, 7.47432, 23.083464], [2.456797, 9.817972, 18.708751], [6.247002, 1.317249, 16.801404], [0.040661, 9.284235, 21.419261], [-1.750798, 9.881494, 20.875167], [2.871865, 2.887961, 18.465607], [3.764808, 0.66391, 21.176117], [4.663325, 2.290703, 19.009701], [-0.025398, 9.164634, 23.083464], [2.031472, 1.366404, 18.708751], [2.937924, 3.007562, 16.801404], [4.791617, 2.52298, 21.419261], [3.000158, 3.120239, 20.875167], [4.739066, 6.268588, 18.465607], [5.63201, 4.044537, 21.176117], [6.530526, 5.67133, 19.009701], [4.725558, 2.403379, 23.083464], [3.898674, 4.747031, 18.708751], [4.805125, 6.38819, 16.801404], [6.658819, 5.903608, 21.419261], [4.867359, 6.500867, 20.875167], [-1.879091, 9.649215, 18.465607], [-0.986148, 7.425165, 21.176117], [-0.087631, 9.051957, 19.009701], [6.59276, 5.784006, 23.083464], [5.765876, 8.127659, 18.708751], [-1.813033, 9.768817, 16.801404], [8.100696, 0.832667, 21.419261], [6.309237, 1.429926, 20.875167], [-0.437214, 4.578274, 18.465607], [0.455729, 2.354224, 21.176117], [1.354246, 3.981016, 19.009701], [8.034637, 0.713065, 23.083464], [7.207753, 3.056718, 18.708751], [-0.371155, 4.697876, 16.801404]]}, "relaxed": {"symbols": ["N", "Si", "N", "Mo", "N", "Si", "N", "N", "Si", "N", "Mo", "N", "Si", "N", "N", "Si", "N", "Mo", "N", "Si", "N", "N", "Si", "N", "Mo", "N", "Si", "N", "N", "Si", "N", "Mo", "N", "Si", "N", "N", "Si", "N", "Mo", "N", "Si", "N", "N", "Si", "N", "Mo", "N", "Si", "N", "N", "Si", "N", "Mo", "N", "Si", "N", "N", "Si", "N", "Mo", "N", "Si", "N", "N", "Si", "N", "Mo", "N", "Si", "N", "N", "Si", "N", "Mo", "N", "Si", "N", "N", "Si", "N", "Mo", "N", "Si", "N", "Mo", "O", "Mo", "O", "O", "O", "O", "O", "Mo", "O", "Mo", "O", "O", "O", "O", "O", "Mo", "O", "Mo", "O", "O", "O", "O", "O", "Mo", "O", "Mo", "O", "O", "O", "O", "O", "Mo", "O", "Mo", "O", "O", "O", "O", "O", "Mo", "O", "Mo", "O", "O", "O", "O", "O"], "cell": [[8.485359, 0.0, 0.0], [-2.883755, 10.141882, 0.0], [0.0, 0.0, 30.096879]], "positions": [[2.759776, 6.802311, 7.044161], [4.175616, 5.939787, 7.544305], [4.170877, 5.917464, 9.277876], [4.160318, 7.600666, 10.522577], [4.171733, 5.91748, 11.76776], [4.17814, 5.940333, 13.511247], [2.761788, 6.801014, 13.998264], [4.18771, 4.266779, 7.043743], [5.603741, 3.404336, 7.543624], [5.599791, 3.382377, 9.277039], [5.589241, 5.06623, 10.521894], [5.598087, 3.383987, 11.762613], [5.60158, 3.405401, 13.501973], [4.189797, 4.268021, 13.995529], [5.615946, 1.731381, 7.04295], [7.031516, 0.869095, 7.544191], [7.026888, 0.847336, 9.278064], [7.016982, 2.529779, 10.524241], [7.028457, 0.845547, 11.770563], [7.029942, 0.869359, 13.515458], [5.61004, 1.734465, 13.980117], [-0.068212, 6.801939, 7.043124], [1.347321, 5.939762, 7.545062], [1.343688, 5.917126, 9.278854], [1.333425, 7.600461, 10.523371], [1.343182, 5.917473, 11.770062], [1.34838, 5.938962, 13.513228], [-0.06806, 6.802955, 13.996911], [1.359292, 4.266807, 7.044491], [2.77515, 3.404484, 7.544653], [2.770503, 3.38286, 9.27843], [2.760714, 5.065054, 10.525195], [2.77177, 3.381621, 11.770863], [2.775864, 3.402782, 13.516468], [1.360049, 4.266464, 13.998442], [2.787377, 1.731662, 7.043382], [4.203291, 0.868923, 7.543162], [4.199159, 0.846592, 9.276516], [4.187825, 2.530433, 10.521749], [4.197129, 0.846582, 11.761377], [4.200884, 0.869017, 13.500288], [2.7862, 1.726756, 13.990149], [1.331982, 9.33772, 7.042708], [2.747561, 8.475451, 7.544215], [2.743374, 8.453353, 9.277974], [2.733045, 10.136293, 10.523761], [2.74428, 8.452536, 11.770037], [2.74751, 8.474733, 13.51414], [1.330683, 9.341428, 13.988362], [5.588275, 6.802034, 7.043242], [-1.48101, 5.93966, 7.543343], [-1.484503, 5.917392, 9.27679], [-1.495812, 7.600879, 10.520943], [-1.483496, 5.917681, 11.764416], [-1.479253, 5.939673, 13.505272], [5.593324, 6.805339, 13.979674], [7.016543, 4.266558, 7.043348], [-0.053288, 3.404354, 7.544988], [-0.057363, 3.38208, 9.278869], [-0.067203, 5.064966, 10.523918], [-0.057141, 3.381432, 11.770133], [-0.053778, 3.404472, 13.513564], [7.012389, 4.266679, 13.988836], [-0.041265, 1.731553, 7.043782], [1.374715, 0.869104, 7.54356], [1.370054, 0.847718, 9.276979], [1.360203, 2.530594, 10.524435], [1.36908, 0.847694, 11.765252], [1.373478, 0.867009, 13.507335], [-0.040837, 1.731241, 14.001926], [-1.496612, 9.337862, 7.042854], [-0.08066, 8.475186, 7.54285], [-0.08434, 8.452518, 9.276232], [-0.096407, 10.13601, 10.520777], [-0.083479, 8.451278, 11.762971], [-0.079041, 8.474196, 13.503298], [-1.494933, 9.334549, 13.97357], [4.160025, 9.338011, 7.043442], [5.575986, 8.475358, 7.543191], [5.571255, 8.453308, 9.276398], [5.560574, 10.137176, 10.52198], [5.569683, 8.454459, 11.761969], [5.576501, 8.475408, 13.501938], [4.161594, 9.336529, 14.001852], [1.531522, 4.173542, 21.349548], [-0.243454, 4.783438, 20.827364], [1.513573, 7.947456, 18.45496], [2.373276, 5.694913, 21.112894], [3.271045, 7.306939, 18.988975], [1.46324, 4.045724, 23.008661], [0.664265, 6.414013, 18.689992], [1.586885, 8.046218, 16.786987], [3.398194, 7.552718, 21.3539], [1.623617, 8.164814, 20.832556], [6.269671, 1.181806, 18.461171], [4.238655, 9.07496, 21.120098], [8.022189, 0.543855, 19.0131], [3.328243, 7.420427, 23.012563], [2.53198, 9.788989, 18.682089], [6.38631, 1.26789, 16.795598], [0.092535, 9.244685, 21.352586], [-1.681765, 9.854381, 20.830448], [2.954783, 2.883436, 18.45655], [3.817012, 0.625171, 21.111922], [4.718888, 2.234949, 18.961961], [0.02426, 9.118911, 23.011325], [2.111381, 1.346854, 18.685982], [3.00041, 3.022454, 16.789731], [4.84026, 2.484668, 21.352267], [3.06719, 3.092186, 20.829407], [4.814908, 6.255297, 18.459024], [5.682228, 4.005842, 21.109897], [6.579642, 5.616642, 18.969916], [4.772316, 2.361375, 23.011084], [3.973929, 4.71855, 18.705041], [4.836856, 6.356859, 16.790731], [6.708857, 5.864382, 21.350057], [4.935887, 6.476482, 20.833008], [-1.801053, 9.642938, 18.468843], [-0.934658, 7.386388, 21.111321], [-0.037649, 8.998477, 18.96937], [6.644296, 5.734996, 23.008736], [5.839735, 8.099249, 18.664191], [-1.768716, 9.814004, 16.806912], [8.149537, 0.793011, 21.35424], [6.374316, 1.405239, 20.834275], [-0.352078, 4.569724, 18.455298], [0.505624, 2.314515, 21.119735], [1.404826, 3.928407, 18.987983], [8.081883, 0.658371, 23.013236], [7.287043, 3.030748, 18.671027], [-0.268252, 4.694955, 16.789619]]}}, "notes_on_the_results": {"warnings": ["Whatever its alignment is said to be, the junction has next to no gap, by HSE06's or r²SCAN's edges or at the k-points of the strained stack. Electrons can then cross between the sheets, which the stack's coarse k-mesh counts badly, so the dipole, the barriers and the type of alignment are unreliable."], "why_null": "Values of alignment, barriers_from_first_into_second_eV and rise_of_second_sheet_by_the_dipole_eV that aren't known to be sound are left out."}, "run_times": ["relaxation in r²SCAN+rVV10, in our DFT code (132 atoms): 125 s on 16 vCPUs (Intel Xeon).", "single point in r²SCAN+rVV10, in our DFT code, 2 runs (84 to 132 atoms): 26 to 100 s each on 16 vCPUs (AMD EPYC, Intel Xeon).", "single point in r²SCAN+rVV10, in our DFT code (48 atoms): 54 s on 8 vCPUs (Intel Xeon)."]}